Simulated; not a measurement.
{"formula": "BaAl", "space_group": "R-3m", "property": "electric field gradients and quadrupole couplings", "method": {"name": "r²SCAN+rVV10", "program": "dft", "known_error": "In our tests on 74 crystals, 83 quadrupole couplings of various elements lay typically 10% from the measured ones, and within 25% four times in five, though small ones can be far off."}, "notes": ["The gradients are for atoms at rest. Vzz is the tensor's principal value of largest size. A coupling is the size of eQVzz/h, for the isotope's tabulated quadrupole moment Q (Stone, IAEA, INDC(NDS)-0833, 2021)."], "caution": "Some of these results are doubtful; see the notes after them.", "structure": {"cell": {"a": 4.57, "c": 27.737}, "sites": [["Ba", "6c", 0, 0, 0.0878], ["Al", "6c", 0, 0, 0.3332]], "relaxed_in": "r²SCAN+rVV10", "starting_structure": "a calculated one from the Alexandria database"}, "values": {"sites": {"Ba": {"Vzz_1e21_V_per_m2": -4.09, "asymmetry": 0.0, "isotope": "137Ba", "quadrupole_coupling_size_MHz": 23.3, "highest_NQR_line_MHz": 11.7}, "Al": {"Vzz_1e21_V_per_m2": 0.96, "asymmetry": 0.0, "Vzz_axis": "along c", "isotope": "27Al", "quadrupole_coupling_size_MHz": 3.39, "highest_NQR_line_MHz": 1.02}}}, "ground_state": {"method": "r²SCAN+rVV10", "program": "dft", "energy_above_hull_meV_per_atom": 28, "magnetic_order": "none"}, "notes_on_the_results": {"notes": ["By Löwdin's projections, Al's p orbital along the axis of Vzz holds 0.83 electrons, and the two across it 0.77 each on average. These counts move charge from anions to cations, so they compare only between sites with like neighbours, and to about 0.03 electron. In our tests an imbalance of under 0.2 electron followed the gradient poorly.", "At Ba, a coarser mesh of k-points may change the gradient by up to a quarter, or by 0.04 × 10²¹ V/m² where it is small.", "The remaining notes are on the crystal's structure and ground state.", "Learned potentials relaxed some other structures of this formula and put them higher, and DFT didn't calculate them, so one may still be lower."]}, "run_times": {"this_property": ["r²SCAN+rVV10 single point with electric field gradients, 2 runs (4 atoms): 14 s (2,700 k-points) and 15 s (6,250 k-points) on 16 vCPUs (Intel Xeon).", "r²SCAN+rVV10 single point (4 atoms, 1,350 k-points): 23 s on 4 vCPUs (Intel Xeon).", "Together these used 9.3 vCPU-minutes."]}}